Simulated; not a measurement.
{"formula": "Co2ZrIn", "space_group": "P6_3/mmc", "property": "relaxed structure and formation energy", "method": {"name": "r²SCAN", "program": "dft", "known_error": "On magnetic metals in our tests, it missed measured formation enthalpies by 0.08 eV per atom and volumes by 2% on average. Its competing phases and elements may have used any of our builds. Put on one zero, their energies agreed within 0.13 meV per atom in nine of ten, but about one magnetic run in fifty ended in another state."}, "notes": ["A learned potential took the relaxation's first steps, and DFT finished it. No distortion of lower symmetry was looked for, except any that an order of spins or orbitals brings, so the crystal may be unstable against one.", "The hull is built from a list of measured and predicted phases of these elements, in the same method. Most of those were relaxed by a learned potential and then loosely by DFT, which in a few left the potential's cell as it was.", "In our tests the cohesive energies of 22 transition metals missed by 0.4 eV per atom on average, and a compound carries its elements' errors in proportion.", "The states at the Fermi level are averaged over about 0.1 eV.", "r²SCAN puts the magnetic metals Cr, Fe and Co too low in energy beside many of their compounds, so one that has been made can seem unstable, most of all where that element is among its competing phases. In our tests, the formation energies of CoSb, Co₂P, Zr₂Co, HfCo₂, FeGe, FeSi and Cr₃Si lay about 0.1 to 0.2 eV per atom above measured ones, but those of Pt's alloys with Cr or Fe (CrPt₃, FePt, FePt₃ and Fe₃Pt) lay about as far below.", "r²SCAN can give a metal moments that are too large, or that the real one lacks, and can choose the wrong order."], "caution": "Some of these results are doubtful; see the notes after them.", "values": {"formation_energy_eV_per_atom": -0.225, "energy_above_hull_meV_per_atom": 79, "cohesive_energy_eV_per_atom": 4.61, "band_gap_eV": 0.0, "states_at_fermi_level_per_eV_per_atom": 0.51, "unenhanced_sommerfeld_coefficient_mJ_per_K2_per_mol_of_atoms": 1.21, "density_g_per_cm3": 8.35, "volume_Å3_per_atom": 16.11, "magnetic_order": "antiferromagnetic", "kind_of_order_is_decided_in_this_method": true, "net_moment_μB_per_formula_unit": 0.0, "dimensions_of_bonding": 3, "is_polar": false, "nearest_neighbours_Å": {"Co–Co": 2.26, "Co–In": 2.67, "Co–Zr": 2.67}, "neighbours": {"Co": "1 Co at 2.26 Å, 3 Zr at 2.67 Å and 4 In (1 at 2.67 and 3 at 2.79 Å)", "Zr": "6 Co at 2.67 Å and 6 In at 3.18 Å", "In": "8 Co (2 at 2.67 and 6 at 2.79 Å) and 6 Zr at 3.18 Å"}, "shortest_distances_of_other_pairs_Å": {"Zr–Zr": 3.8}, "lowest_mixture_of_other_formulas": [{"formula": "Zr4Co2In5", "space_group": "P2/m", "share_of_atoms": 0.55, "formation_energy_eV_per_atom": -0.404, "structure_is_from": "the Materials Project"}, {"formula": "Zr6Co23", "space_group": "Fm-3m", "share_of_atoms": 0.242, "formation_energy_eV_per_atom": -0.195, "structure_is_from": "the Materials Project"}, {"formula": "Co", "share_of_atoms": 0.208}], "energy_above_that_mixture_meV_per_atom": 44}, "structure": {"cell": {"a": 4.423, "c": 7.609}, "sites": [["Co", "4f", "1/3", "2/3", 0.6013], ["Zr", "2a", 0, 0, 0], ["In", "2c", "1/3", "2/3", 0.25]], "relaxed_in": "r²SCAN", "before_relaxation": {"source": "a calculated one from the Open Quantum Materials Database", "space_group": "P6_3/mmc", "cell": {"a": 4.403, "c": 7.658}, "sites": [["Co", "4f", "1/3", "2/3", 0.6008], ["Zr", "2a", 0, 0, 0], ["In", "2c", "1/3", "2/3", 0.25]]}}, "notes_on_the_results": {"notes": ["The formation energy is relative to ferromagnetic fcc Co (lower in r²SCAN than its usual form), ω-Zr (lower in r²SCAN than its usual form) and tetragonal In.", "The crystal lies 79 meV per atom above another structure of this formula, one from the Materials Project in space group Fm-3m. That structure has a formation energy of −0.304 eV per atom and 15.6 Å³ per atom, and is listed with 4 atoms in its primitive cell. On its own mesh of k-points, that structure's gap is zero in r²SCAN.", "In its magnetic order, a distortion strains the crystal by up to 0.7% and shifts atoms by up to 0.02 Å, which is averaged out in the structure that is given."]}, "run_times": {"relaxation_and_ground_state": ["The learned potential PET-OMat, first guess at the structure, which DFT may not use (8 atoms): 7 s on 4 vCPUs (AMD EPYC).", "r²SCAN single point, 9 runs (8 atoms): from 10 s (486 k-points, light settings) to 24 s (486 k-points, spin-polarised, light settings) on 4 vCPUs, summing to 2.2 min.", "r²SCAN single point, 6 runs (16 atoms, spin-polarised): from 8 s to 41 s (both of those: 300 k-points, light settings) on 16 vCPUs, summing to 1.9 min.", "r²SCAN relaxation, 3 runs (spin-polarised, 5 steps): from 5 s (8 atoms, 405 k-points) to 46 s (16 atoms, 160 k-points) on 16 vCPUs, summing to 81 s.", "r²SCAN single point with band energies (16 atoms, 350 k-points, bands at 174 k-points, spin-polarised): 27 s on 16 vCPUs (AMD EPYC).", "Together these used 69 vCPU-minutes."]}}